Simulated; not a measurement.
{"formula": "Tl3I2Br", "space_group": "Immm", "property": "effective masses", "method": {"name": "r²SCAN+rVV10 without spin–orbit coupling or phonons, as the bare bands' conductivity masses, averaged over each edge's carriers at 300 K", "program": "The DFT code and BoltzTraP2 26.3.1", "known_error": "Without spin–orbit coupling, masses in compounds of Tl, Pb, Bi, Po or At can be far off, and in our tests on two lead chalcogenides were about four times the measured ones or more."}, "notes": ["A carrier's mass is the harmonic mean over directions.", "The distance to the next band is the least at one k-point, among the states within 0.1 eV of the edge.", "Spin–orbit coupling on its heavy atoms can change the masses markedly.", "Coordinates of k are in the reciprocal axes of the conventional cell.", "The remaining notes are on the crystal's structure and ground state.", "Without spin–orbit coupling, the gap in r²SCAN+rVV10 of a halide of Tl or Pb is typically about 10% too narrow.", "With spin–orbit coupling a gap in r²SCAN+rVV10 is usually too narrow, so it needn't be nearer the real one than the gap without."], "structure": {"cell": {"a": 4.849, "b": 6.85, "c": 14.432}, "sites": [["Tl", "2a", 0, 0, 0], ["Tl", "4i", 0, 0, 0.3456], ["I", "4j", 0.5, 0, 0.172], ["Br", "2d", 0.5, 0, 0.5]], "relaxed_in": "r²SCAN+rVV10", "starting_structure": "a calculated one from the Alexandria database"}, "values": {"electron_mass_mₑ": 0.34, "electron_masses_by_direction_mₑ": {"along a": 0.32, "along c": 0.33, "along b": 0.35}, "electron_density_of_states_mass_mₑ": 0.78, "effective_density_of_conduction_states_at_300_K_per_cm3": 1.7e+19, "conduction_bottom_at": "zone-boundary point k = (0, 0.5, 0.5)", "distance_to_the_next_conduction_band_eV": 0.91, "hole_mass_mₑ": 0.41, "hole_masses_by_direction_mₑ": {"along b": 0.35, "along c": 0.45, "along a": 0.46}, "hole_density_of_states_mass_mₑ": 0.82, "effective_density_of_valence_states_at_300_K_per_cm3": 1.9e+19, "valence_top_at": "zone-boundary point k = (0.5, 0.5, 0)", "distance_to_the_next_valence_band_eV": 0.49}, "ground_state": {"method": "r²SCAN+rVV10", "program": "dft", "energy_above_hull_meV_per_atom": 30, "magnetic_order": "none"}, "notes_on_the_results": {"notes": ["The conduction band comes within 0.02 eV of its bottom at the zone-boundary point k = (0.5, 0.5, 0) too."]}, "run_times": {"this_property": ["r²SCAN+rVV10 single point with band energies (6 atoms, 48 k-points, bands at 48 k-points): 25 s on 4 vCPUs (Intel Xeon).", "r²SCAN+rVV10 single point with band energies, 5 runs (6 atoms, 48 k-points): from 8 s (bands at 228 k-points) to 17 s (bands at 320 k-points) on 16 vCPUs (Intel Xeon), summing to 58 s.", "BoltzTraP2, band interpolation and Boltzmann transport (6 atoms, 3 bands, 771 irreducible k-points): 20 s on 4 vCPUs (AMD EPYC).", "Together these used 18 vCPU-minutes."]}}